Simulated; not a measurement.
{"formula": "LaMgRh", "space_group": "Pnma", "property": "orbital make-up of the electronic states", "method": {"name": "r²SCAN, with Löwdin's projections of the states", "program": "our DFT code", "known_error": "In our tests on 61 crystals, our DFT code and VASP agreed within 0.05 eV on a centre and 1 point on a share nine times in ten, but another choice of orbitals often changes a share by 10 to 60% of itself, and typically moves a centre by 0.1 eV, or by 0.3 for an early metal's d and 0.7 for a metal's p."}, "notes": ["Our DFT code projects the states on free atoms' orbitals, made orthogonal by Löwdin's method, and our own script averages over energy, so counts and shares are approximate.", "A shell's centre is the mean energy of the middle 80% of its filled states, over all its element's atoms, and its marks are the means around their 10% and 90% points. Its count includes its share of the bonds, so a formally empty shell has one too.", "Energies are from the Fermi level, and states are counted down to −12 eV, or −17 for La 5d. A shell may have gaps between its marks, so its centre is a mean and needn't be a level. Weight in a distant band can pull a mark far out, and the centre too.", "Densities of states are of both spins, and are converged to about 5%, except beside narrow peaks and in dips. Those at the Fermi level are averaged over about 0.1 eV, so beside a steep edge they take in its tail.", "The rest of the states lies in shells that aren't named, such as most elements' outer s, or in no orbital, as between the atoms. Most metals' empty p shells aren't projected on, so their neighbours' counts and shares take in part of that weight.", "The d shell of La is wide enough to take in part of the neighbours' states, so its weight in the filled states and at the Fermi level can be too high.", "The f shell of La is empty in the free atom, so its count is mixed in from other states, and its weight in the filled states and at the Fermi level depends much on the projection.", "The remaining notes are on the crystal's structure and ground state.", "A crystal with this formula and space group has been made, but this one began from another, predicted structure, and needn't have the same arrangement of atoms."], "values": {"filled_shells": {"La 5d": {"electrons_per_atom": 2.4, "centre_eV": -2.18, "lower_mark_eV": -3.8, "upper_mark_eV": -0.4}, "La 4f": {"electrons_per_atom": 0.2, "centre_eV": -1.75, "lower_mark_eV": -2.9, "upper_mark_eV": -0.3}, "Rh 4d": {"electrons_per_atom": 8.6, "centre_eV": -2.27, "lower_mark_eV": -3.1, "upper_mark_eV": -1.6}}, "states_at_the_fermi_level_per_eV_per_atom": 0.51, "mean_states_per_eV_per_atom_in_ranges_from_the_fermi_level": {"−1.5 to 0 eV": 0.44, "−0.3 to 0 eV": 0.46, "0 to 0.3 eV": 0.6, "0 to 1.5 eV": 0.74}, "shares_at_the_fermi_level_percent": {"La 5d": 46, "Rh 4d": 14, "La 4f": 5, "the rest": 34}, "states_at_the_fermi_level_per_eV_per_atom_of_its_element": {"La 5d": 0.71, "La 4f": 0.082, "Rh 4d": 0.22}}, "structure": {"cell": {"a": 7.303, "b": 4.171, "c": 8.886}, "sites": [["La", "4c", 0.0322, 0.25, 0.1815], ["Mg", "4c", 0.1329, 0.25, 0.5539], ["Rh", "4c", 0.2532, 0.25, 0.869]], "relaxed_in": "r²SCAN", "starting_structure": "a calculated one from the Alexandria database"}, "ground_state": {"method": "r²SCAN", "program": "our DFT code", "energy_above_hull_meV_per_atom": 0, "magnetic_order": "none"}, "notes_on_the_results": {"notes": ["Within 1.5 eV of the Fermi level the density of states, per eV and atom and averaged over about 0.1 eV, is highest (0.97) at +1.30 eV. Within 1.5 eV of the Fermi level it is lowest (0.29) at −1.40 eV."]}, "run_times": {"this_property": ["Our DFT code, r²SCAN single point with density of states (12 atoms, 180 k-points, 1,152-point k-mesh for the density of states): 44 s on 16 vCPUs (AMD EPYC)."]}}